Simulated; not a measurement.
{"formula": "Zn4GaAl", "space_group": "F-43m", "property": "Bader charges", "method": {"name": "r²SCAN, with Bader's analysis of the density", "program": "our DFT code", "known_error": "In our tests on over 100 crystals, our DFT code's and VASP's mean charges of an element differed by 0.01 e in the median, and by about 0.3 e at most, in perchlorates, where our DFT code's match a calculation with all the electrons."}, "notes": ["A Bader charge is not an oxidation state: in a salt it's usually smaller, and in an alloy it also counts how the atoms share the space.", "Our own script averages the atoms' charges, and gives any maximum of the density on a bond between two like atoms of a non-metal or metalloid to those atoms.", "Electrons between the atoms, as in an electride, count as an atom's unless the density has a maximum there."], "values": {"mean_charges_e": {"Zn": -0.11, "Ga": -0.06, "Al": 0.49}, "mean_basin_volumes_Å3": {"Zn": 14.8, "Ga": 18.4, "Al": 16.2}}, "structure": {"cell": {"a": 7.214}, "sites": [["Zn", "16e", 0.6249, 0.6249, 0.6249], ["Ga", "4a", 0, 0, 0], ["Al", "4c", 0.25, 0.25, 0.25]], "relaxed_in": "r²SCAN", "starting_structure": "a calculated one from the Alexandria database"}, "ground_state": {"method": "r²SCAN", "program": "our DFT code", "energy_above_hull_meV_per_atom": 140, "magnetic_order": "none"}, "run_times": {"this_property": ["Our DFT code, r²SCAN single point with Bader charges (6 atoms, 1,024 k-points): 20 s on 4 vCPUs (Intel Xeon)."]}}